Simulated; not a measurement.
{"formula": "CoC6O2N6H8", "space_group": "C2/m", "property": "lattice thermal conductivity", "of": {"temperature_K": 600}, "method": {"name": "the phonons' Boltzmann equation with three-phonon, four-phonon and isotope scattering but none by spins, and wave-like tunnelling between branches, on forces from r²SCAN+rVV10", "program": "The DFT code, phono3py 4.13 and FourPhonon 1.3, with our own scripts for the force constants", "known_error": "In our tests near 300 K, some in PBEsol, crystals that were too anharmonic for this method or had imaginary modes came out at 0.3 to 4 times the measured value."}, "notes": ["The forces are those of the ferromagnetic state that was calculated, at 0 K. Heat that the spins carry is left out, and so is their scattering of phonons. That scattering would lower the lattice's part, above all where the spins are disordered. In our test at 300 K, MnF₂, MnO and MnTe, and NiO and Fe₂O₃ with a U, came out at 0.7 to 1.4 times their measured conductivities, but Cr₂O₃ at 3.4 times.", "An element's sites are numbered in the order in which the structure lists them.", "Wavevectors q are in the reciprocal axes of the conventional cell.", "The remaining notes are on the crystal's structure and ground state.", "Without a U, the gap in r²SCAN+rVV10 of a compound with moments on an open d shell can be several times too narrow.", "r²SCAN+rVV10 can choose the wrong magnetic order, or give one to a crystal that really has none."], "caution": "Some of these results are doubtful; see the notes after them.", "structure": {"cell": {"a": 11.84, "b": 7.31, "c": 6.358, "beta": 120}, "sites": [["Co", "2a", 0, 0, 0], ["C", "4i", 0.23, 0, 0.8824], ["C", "8j", 0.0838, 0.3456, 0.3516], ["O", "4i", 0.1853, 0, 0.0535], ["N", "4i", 0.3763, 0, 0.5326], ["N", "8j", 0.0533, 0.2012, 0.2634], ["H", "4i", 0.1444, 0, 0.7016], ["H", "4i", 0.2581, 0, 0.222], ["H", "8j", 0.2119, 0.3774, 0.0946]], "relaxed_in": "r²SCAN+rVV10", "starting_structure": "a measured one from the Crystallography Open Database"}, "values": {"conductivity_W_per_m_K": null}, "ground_state": {"method": "r²SCAN+rVV10", "program": "dft", "energy_above_hull_meV_per_atom": 290, "magnetic_order": "ferromagnetic", "kind_of_order_is_decided_in_this_method": false}, "notes_on_the_results": {"notes": ["The conductivity isn't settled, since at 600 K the calculated widths of its phonons are on average 82.0% of their frequencies, counting none as over 100%, and we trust this perturbation theory only up to 8%. Without four-phonon scattering, whose calculated rates are unsure once they are so high, the mean width would be 14.2%. The fitted force constants give no imaginary phonon.", "Much of the heat would pass by tunnelling between modes, which this method overestimates in a crystal of weakly bound layers, chains or molecules. The solution itself came to 3.15 W/(m K), as a mean over directions. That and the figures below may be far off, and count as no values. In our tests, crystals that were too anharmonic mostly came out at 0.4 to 0.9 times their measured conductivities, but CuI at 4 times. The force constants were fitted to the forces in 70 randomly displaced supercells, with Born charges found by perturbation theory with PBEsol+U, on the crystal as relaxed in that, with a U of 3.32 eV on Co.", "By direction, the solution came to 1.47 W/(m K) along a, 4.93 along b and 2.17 along c, and its principal values are 1.29, 3.23 and 4.93. The lowest lies 18° from a. The lowest isn't settled, since much of it is tunnelling between modes, which this method overestimates across weakly bound layers or chains. The middle principal value, 3.23, may be too high, since 100% of it is tunnelling between modes, which this method overestimates across weakly bound chains or molecules.", "The heat capacity is 2.69 MJ/(m³ K). In displacements as large as classical thermal motion's, the cubic forces are 23% of the harmonic ones. The strongest bonds set that figure, which says little of a loosely held atom. Over all the modes, most of which carry little heat, the phonons' widths are on average 82.0% of their frequencies, and would be 14.2% without four-phonon scattering. Four-phonon collisions make 88% of the scattering of those that carry the heat.", "Half of the heat is carried by phonons below 140 cm⁻¹, and nine tenths below 976, in a spectrum that reaches 3364 and whose widest gap runs from 1511 to 2241. Half is carried by free paths of over 0.05 nm, in modes that hold 1.3% of the heat capacity. Half is carried by phonons that are faster than 1.8 km/s, and half by those that live longer than 0.04 ps. These medians follow whichever modes still carry the heat, so more scattering can raise them.", "By frequency, in steps of 200 cm⁻¹ from zero, the shares of the heat are 52, 31, 2, 2, 4, 2 and 4%, with 3% above 1400. By branch, counted from the lowest at each wavevector, the first 6 carry 3, 1, 5, 37, 1 and 1%, and the other 63 together 53%.", "These are the 8 modes with the largest shares of the heat on this mesh of 294 wavevectors, each with its number of equivalent wavevectors, its frequency, speed and lifetime, and their joint share: branch 4 at q = (0, 0, 1/7), ×2, 43 cm⁻¹, 4.7 km/s, 0.12 ps, 13.9%; branch 4 at q = (0, 1/7, 0), ×2, 44 cm⁻¹, 5.9 km/s, 0.04 ps, 4.9%; branch 4 at q = (0, 1/7, 1/7), ×4, 55 cm⁻¹, 4.4 km/s, 0.03 ps, 4.4%; branch 4 at q = (1/3, 0, −1/7), ×2, 38 cm⁻¹, 3.5 km/s, 0.05 ps, 3.7%; branch 4 at q = (1/3, 1/7, −1/7), ×4, 48 cm⁻¹, 4.3 km/s, 0.02 ps, 2.8%; branch 4 at q = (1/3, 0, −2/7), ×2, 55 cm⁻¹, 2.8 km/s, 0.09 ps, 2.7%; branch 3 at q = (2/3, 0, 0), ×2, 56 cm⁻¹, 2.4 km/s, 0.09 ps, 1.9%; branch 4 at q = (1/3, 0, 0), ×2, 39 cm⁻¹, 3.5 km/s, 0.02 ps, 1.5%. The modes nearest Γ also stand for the longer waves that the mesh misses, so their shares, and those of the lowest frequencies, depend on the mesh. The four-phonon rates are sampled at random, so the lifetime and share of a mode that is scattered mostly that way can be far off.", "It would be 10% higher without four-phonon scattering, the same with one isotope of each element, and the same by relaxation times. Tunnelling between modes gives 100% of it, or 3.1 W/(m K), which is left out of the shares of the heat above. In grains of 100 nm, whose walls scatter every phonon, it is 3.15 W/(m K), or 100% as much. That includes 3.1 W/(m K) of tunnelling, which was calculated again with the walls' scattering added to the modes' widths. Of the heat in those grains, tunnelling aside, half is carried below 142 cm⁻¹ and nine tenths below 976, and the lowest three branches carry 9%. Tunnelling isn't calculated again for the mean values without four-phonon scattering and with one isotope of each element, but is held at 3.1 W/(m K).", "By the fitted force constants, the lowest optical mode at Γ is 28 cm⁻¹, with 51% of its kinetic energy on O and 34% on N (34% on N2); and the lowest mode of the waves that double the cell, at q = (0, 0, 1/2), is 20 cm⁻¹, moving the atoms mostly along b, with 36% of its kinetic energy on N (24% on N2 and 12% on N1), 27% on Co, 21% on C (21% on C2) and 16% on O. Under 40 cm⁻¹ the fit can be off by tens of cm⁻¹, and can hide a weak instability. A mode can be low because its atoms are heavy, so these shares needn't show which atom is held most loosely.", "At 600 K its phonons are strongly damped. Heat then also shifts their frequencies, which is left out, and can change the value by a third or more. The widths and the four-phonon share may be too high, and the conductivity too low, since the crystal has stiff bonds, with phonons up to 3364 cm⁻¹, and where such bonds swing, as in a molecular ion, this method can overstate four-phonon scattering. Hydrogen's zero-point motion is large, and its effect on the force constants is left out. In our test, r²SCAN gave LiH 1.5 times its measured conductivity, and NaH 3 times a pressed pellet's.", "Its harmonic spectrum, by frozen waves, leaves it unsettled whether any mode is imaginary. The lowest came out at 22i cm⁻¹ at Γ.", "The remaining notes are on the crystal's structure and ground state.", "Its volume ends 6% smaller than in the measured structure from which it began. The calculation leaves out thermal and zero-point expansion.", "The magnetic order is undecided, since the lowest states are too close to rank with confidence.", "The gap depends on the order: in r²SCAN+rVV10 and on the same k-points, another state, with opposed spins and no net moment, has a gap that is 0.27 eV wider."]}, "run_times": {"this_property": ["Drawing of randomly displaced supercells: 3 s on 4 vCPUs (AMD EPYC).", "r²SCAN+rVV10 single point, 74 runs (spin-polarised): from 13 s (92 atoms, 9 k-points) to 67 s (115 atoms, 16 k-points) on 16 vCPUs (AMD EPYC), summing to 39 min.", "PBEsol+U single point, 4 runs (23 atoms, spin-polarised): from 9 s (24 k-points, light settings) to 15 s (48 k-points) on 4 vCPUs (Intel Xeon), summing to 48 s.", "PBEsol+U search for the lowest filling of the orbitals, 2 runs (23 atoms, 12 k-points, spin-polarised, light settings): 9 to 19 s each on 4 vCPUs (Intel Xeon).", "PBEsol+U relaxation, 3 runs (23 atoms, spin-polarised): from 8 s (45 k-points, 2 steps) to 25 s (48 k-points, 12 steps) on 16 vCPUs (AMD EPYC), summing to 52 s.", "PBEsol+U single point with band energies, 3 runs (23 atoms, 144 k-points, spin-polarised): from 10 s (bands at 27 k-points) to 17 s (bands at 100 k-points) on 16 vCPUs (AMD EPYC), summing to 39 s.", "PBEsol+U DFPT permittivity and Born charges with their ground state (23 atoms, 60 k-points, further k-points of its own for the field's response, spin-polarised): 88 s on 16 vCPUs (AMD EPYC).", "phono3py and FourPhonon, phonon Boltzmann transport with three-phonon scattering and randomly sampled four-phonon processes, after a fit of force constants to given forces (23 atoms, 294 three-phonon q-points): 5.6 min on 16 vCPUs (AMD EPYC).", "Together these used 13 vCPU-hours."]}}